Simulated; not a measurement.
{"formula": "Y2ZnGa", "space_group": "P4/mmm", "property": "orbital make-up of the electronic states", "method": {"name": "r²SCAN, with Löwdin's projections of the states", "program": "our DFT code", "known_error": "In our tests on 61 crystals, our DFT code and VASP agreed within 0.05 eV on a centre and 1 point on a share nine times in ten, but another choice of orbitals often changes a share by 10 to 60% of itself, and typically moves a centre by 0.1 eV, or by 0.3 for an early metal's d and 0.7 for a metal's p."}, "notes": ["Our DFT code projects the states on free atoms' orbitals, made orthogonal by Löwdin's method, and our own script averages over energy, so counts and shares are approximate.", "A shell's centre is the mean energy of the middle 80% of its filled states, over all its element's atoms, and its marks are the means around their 10% and 90% points. Its count includes its share of the bonds, so a formally empty shell has one too.", "In our tests against measurement (in arXiv:1505.05245 and arXiv:2007.11150), r²SCAN put the d states of Zn and Cd 1.6 to 3.2 eV too high.", "Energies are from the Fermi level, and states are counted down to −17 eV. A shell may have gaps between its marks, so its centre is a mean and needn't be a level. Weight in a distant band can pull a mark far out, and the centre too.", "Densities of states are of both spins, and are converged to about 5%, except beside narrow peaks and in dips. Those at the Fermi level are averaged over about 0.1 eV, so beside a steep edge they take in its tail.", "The rest of the states lies in shells that aren't named, such as most elements' outer s, or in no orbital, as between the atoms. Most metals' empty p shells aren't projected on, so their neighbours' counts and shares take in part of that weight.", "The d shell of Y is wide enough to take in part of the neighbours' states, so its weight in the filled states and at the Fermi level can be too high."], "caution": "The crystal's structure or ground state is in some doubt; see the notes after the results.", "structure": {"cell": {"a": 5.04, "c": 3.566}, "sites": [["Y", "2e", 0, 0.5, 0.5], ["Zn", "1a", 0, 0, 0], ["Ga", "1c", 0.5, 0.5, 0]], "relaxed_in": "r²SCAN", "starting_structure": "a calculated one from the Alexandria database"}, "values": {"filled_shells": {"Y 4d": {"electrons_per_atom": 2.3, "centre_eV": -1.86, "lower_mark_eV": -5.4, "upper_mark_eV": -0.2}, "Zn 3d": {"electrons_per_atom": 9.9, "centre_eV": -7.23, "lower_mark_eV": -7.3, "upper_mark_eV": -7.1}, "Ga 4s": {"electrons_per_atom": 1.2, "centre_eV": -6.32, "lower_mark_eV": -7.5, "upper_mark_eV": -4.0}, "Ga 4p": {"electrons_per_atom": 2.5, "centre_eV": -1.89, "lower_mark_eV": -4.6, "upper_mark_eV": -0.6}}, "states_at_the_fermi_level_per_eV_per_atom": 0.68, "mean_states_per_eV_per_atom_in_ranges_from_the_fermi_level": {"−1.5 to 0 eV": 0.62, "−0.3 to 0 eV": 0.79, "0 to 0.3 eV": 0.55, "0 to 1.5 eV": 0.71}, "shares_at_the_fermi_level_percent": {"Y 4d": 78, "Ga 4p": 10, "Ga 4s": 1, "Zn 3d": 1, "the rest": 11}, "states_at_the_fermi_level_per_eV_per_atom_of_its_element": {"Y 4d": 1.06, "Zn 3d": 0.018, "Ga 4s": 0.024, "Ga 4p": 0.27}}, "ground_state": {"method": "r²SCAN", "program": "our DFT code", "energy_above_hull_meV_per_atom": 39, "magnetic_order": "none"}, "notes_on_the_results": {"notes": ["Within 1.5 eV of the Fermi level the density of states, per eV and atom and averaged over about 0.1 eV, is highest (1.44) at +1.35 eV. Within 1.5 eV of the Fermi level it is lowest (0.28) at +0.45 eV.", "The remaining notes are on the crystal's structure and ground state.", "Another structure of this formula, one from the Materials Project in space group Fm-3m, lies 9 meV per atom below the crystal."]}, "run_times": {"this_property": ["Our DFT code, r²SCAN single point with density of states (4 atoms, 490 k-points, 3,042-point k-mesh for the density of states): 52 s on 4 vCPUs (Intel Xeon)."]}}